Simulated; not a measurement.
{"formula": "U2W3Si4", "space_group": "P2_1/c", "property": "surface energy and work function", "of": {"face": "(0 1 0)", "termination": "UW, with Si at 0.22 Å beneath it as cut"}, "method": {"name": "r²SCAN on a slab", "program": "dft", "known_error": "In our r²SCAN tests on four faces of Fe and Ni, work functions were 0.25 to 1.0 eV too low, and Fe's mean surface energy matched measurement; other magnets' are untested."}, "notes": ["The slab was started in the crystal's magnetic order, and no other was tried at the face.", "Its f electrons can settle in other orbitals than the crystal's, which isn't checked directly. In our tests that moved a metal's surface energy by about 0.1 J/m², and made an oxide's far too high.", "The surface stress is rough: in our test on one face of a metal, it went from 0.8 to 1.9 N/m with the mesh and the thickness.", "The moments are sizes, for each element's outermost atoms, however deep those lie. Each is within a sphere whose radius is about 0.4 of its atom's shortest bond, so a change in that bond at the face changes the value by that alone.", "The cut breaks 13.7 U–Si (2.82 to 2.92 Å), 13.7 W–Si (2.53 to 2.69 Å), 9.2 U–W (3.24 to 3.26 Å), 4.6 U–U (3.56 Å) and 4.6 W–W (3.05 Å) bonds per nm², for the two new faces together.", "The slab is bare and stoichiometric. A learned potential (PET-OMat) chose its cut and starting positions, from which r²SCAN relaxed it. A reconstruction may have been missed, and no other thickness was tried.", "The values leave out spin–orbit coupling.", "The remaining notes are on the crystal's structure and ground state.", "A partly filled 5f shell has several states in r²SCAN, and a calculation can end in one that is up to 0.1 eV per atom above the lowest, with another gap and another ranking of the magnetic orders. In our tests, r²SCAN's volumes for metals with moments on uranium ran from 4% too small to 7% too large.", "DFT can miss strong correlation in the 5f bands of uranium, so the real states at the Fermi level may be quite different.", "r²SCAN can give a metal moments that are too large, or that the real one lacks, and can choose the wrong order."], "caution": "The crystal's structure or ground state is in some doubt; see the notes after the results.", "structure": {"cell": {"a": 6.877, "b": 6.907, "c": 6.733, "beta": 109.44}, "sites": [["U", "4e", 0.3121, 0.1656, 0.4418], ["W", "2a", 0, 0, 0], ["W", "4e", 0.2547, 0.6633, 0.2469], ["Si", "4e", 0.0024, 0.633, 0.869], ["Si", "4e", 0.4094, 0.5434, 0.6291]], "relaxed_in": "r²SCAN", "starting_structure": "a calculated one from the Materials Project", "slab": {"atoms": 36, "thickness_A": 13.8, "surface_cell": {"a": 6.73, "b": 6.88, "gamma": 109.4}}}, "values": {"surface_energy_J_per_m2": 2.07, "work_function_eV": 3.15, "tensile_surface_stress_averaged_over_directions_N_per_m": 2.2, "outer_atoms_move_out_from_slab_middle_A": {"W": -0.36, "U": 0.16}, "moment_within_spheres_of_topmost_atoms_μB": {"U": 2.49}, "their_moment_within_spheres_in_the_crystal_μB": {"U": 1.92}}, "ground_state": {"method": "r²SCAN", "program": "dft", "energy_above_hull_meV_per_atom": 0, "magnetic_order": "ferromagnetic"}, "notes_on_the_results": {"notes": ["The remaining notes are on the crystal's structure and ground state.", "The ground state's moments on uranium are the spins alone, without the orbital moments that spin–orbit coupling brings. The real moments on uranium, and their order, may be quite different, and in many such metals they vanish."]}, "run_times": {"this_property": ["The learned potential PET-OMat, first guess at the structure, which DFT may not use (18 atoms): 9 s on 4 vCPUs (AMD EPYC).", "The learned potential PET-OMat, screening and relaxations of candidate slabs, 3 runs (at most 96 atoms): from 59 s (1 face) to 3.5 min (15 faces) on 16 vCPUs (AMD EPYC), summing to 5.8 min.", "r²SCAN relaxation in a fixed cell, 4 runs (spin-polarised, cell with vacuum): from 3.5 min (36 atoms, 36 k-points, 6 steps) to 13 min (72 atoms, 18 k-points, 8 steps) on 16 vCPUs (AMD EPYC), summing to 27 min.", "r²SCAN single point, 8 runs (spin-polarised): from 1.9 min (18 atoms, 720 k-points) to 9.0 min (72 atoms, 32 k-points, cell with vacuum) on 16 vCPUs (AMD EPYC), summing to 29 min.", "Together these used 16 vCPU-hours.", "These runs were for 4 cuts of its faces together."]}}